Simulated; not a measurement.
{"film": "amorphous Ga–Zn oxide (Ga:Zn = 5:1)", "defect": "an added water molecule", "series": "Water molecules in amorphous Ga–Zn oxide (Ga:Zn = 5:1), from site to site", "method": "Plane-wave PAW DFT in our DFT code, at the one k-point (¼, ¼, ¼) and at the film's own fixed lattice. r²SCAN found the structures, with the middle of a smooth cutoff at 330 eV in the searches and then at 540 eV. HSE06, DD-PBE0 and HISS are single points at those structures, at 510 eV. DD-PBE0 has 1/ε∞ = 0.309 of exact exchange, by the film's calculated ε∞, and HISS is a double range-separated hybrid. An even number of electrons was relaxed without spin, and then tested for a lower magnetic state in r²SCAN, but not in the hybrids. \"HSE06, relaxed\" is no single point, but has each structure converged again in HSE06. At each charge DFT relaxed starting structures about the site. Where a first round of those gave a form of the wanted sort, with an even number of electrons, a learned potential proposed more. The lowest form of that sort was taken, which needn't be the lowest in the cell. Where hops were searched, it then settled, step by step, into any lower minimum that it reaches with its charge kept, either over less than 0.2 eV or, if that minimum is no hop away, by a way no higher than its lowest hop. The film wasn't annealed about it. Only the neutral molecule was searched, whole or split into two hydroxyls. For those, each H in turn was also tried on every O within 6 Å of the chosen one, so they needn't be neighbours. The first starts lay within about 3.5 Å of the chosen O, and were followed wherever they relaxed to. No dispersion correction was added, which would lower a molecule's energy in the film. Its turning and rattling are treated as harmonic vibrations, which is crude in a wide void. A formation energy counts from the free molecule at rest. The edges are from a 2×2×2 mesh through Γ. Electrons that spread over more than a quarter of the atoms are the band's, and give no value. Atoms' charges and spins, lengths and harmonic wavenumbers are r²SCAN's, the last with all but the defect's own atoms held. A free energy adds the ideal gases, those atoms' modes and an O₂'s spin states, less the chosen O's three modes for each O of the film that those atoms include or replace, and no other change in the film's vibrations or edges. To see whether the glass itself had relaxed, each of r²SCAN's forms was undone and relaxed, which can miss a gain. A form one hop away wasn't, and may include one. It's the end of a hop that was recorded, and others may end lower. In, Ga and Zn count as bonded to O, F or N within 2.65, 2.35 and 2.5 Å, and to Cl within 0.35 more. Two anions are bonded within 2.1 Å, or 2.3 with Cl. A metal's count of O leaves out an added O₂. Its bond to O is broken or made if it passes that length by 0.15 Å on both sides. Coordinates are in Å from the middle of the defect's anions, or from the O that has most of a lone hole, as are a form's distances to the chosen site and to other forms. The film's change leaves out any atom that is added or taken out, with its bonds.", "film's_making": "The film is modelled by 8 cubic, periodic and stoichiometric cells of 174 atoms, with no surface and no hydrogen of their own. A learned potential cooled each from a melt, at 10 K/ps from 1,900 to 700 K, at no pressure. r²SCAN relaxed the cells to zero pressure, though a cube keeps a shear stress of about 1 GPa, and aged them: it put a vacancy (neutral, and +2) or a proton at each O, or a hydride beside each metal atom, relaxed, undid that and relaxed again, and kept any form that was over 0.04 eV lower with no O–O or metal–metal bond. A wider search can still find lower ones. A sputtered or ALD film isn't made so, and its structure may differ.", "known_errors": "At 30 sites of ten such defects in three compositions, r²SCAN's search was repeated with up to twice the starts and other random shakes. Of their 55 forms, 51 kept their energy within 0.05 eV. The other four differed by 0.3 to 0.5 eV (20 to 35% of r²SCAN's mean gap), two each way, so a search can miss a lower form. In cells four times as large, relaxed again in r²SCAN at the lower cutoff and with no new search, 55 formation energies moved by 0.13 eV, and 39 levels by 0.12 (root mean squares; both about 9% of that gap). Those of charged added O, of two holes and of two trapped electrons moved by up to 0.5. At the same structures, 16 r²SCAN levels differed in VASP by 0.04 eV, and 47 formation energies by 0.08 (root mean squares; 3 and 6% of that gap).", "lab_check": "No energy or level of this defect in an amorphous film was compared with a measurement, so those and their trends with composition are unchecked. In crystals, the enthalpies of making Zn(OH)₂, GaOOH and In(OH)₃ from their metals' oxides and water vapour were compared with measured ones, at 298 K and with r²SCAN's harmonic modes. HSE06's were 20% off (0.14 eV for each H₂O; a root mean square), within our bar of 0.2 eV, DD-PBE0's 19%, HISS's 18% and r²SCAN's 6%. HSE06's changes between metals were off by 97% of the measured changes (0.2 eV), which misses our bar of 50%, mostly as it binds GaOOH's water too weakly. The other hybrids' were about as far off, and r²SCAN's by 25%.", "cell": {"atoms": "Ga60 Zn12 O102", "side_Å": 12.8, "film's_density_g/cm³": 5.2}, "site": "cell 8, site 109, an O that was chosen beside its cell's widest void", "cell's_gap_eV": {"r²SCAN": 2.38, "HSE06": 3.63, "DD-PBE0": 4.95, "HISS": 4.63, "HSE06, relaxed": 3.66}, "charges": [{"charge": "0", "starting_structures": "189", "it_is": "a whole molecule", "its_anions": [{"atom": "O", "its_metals_(and_how_many_O_each_has)": "Ga at 2.14 Å (6 O)", "Bader_charge_e": -1.24}], "hydrogen": [{"nearest_O_Å": 0.971, "next_O_Å": 2.28, "between_those_O_Å": 3.2, "nearest_O's_metals": "Ga at 2.14 Å (6 O)", "other_H_Å": 1.585, "Bader_charge_e": 0.61}, {"nearest_O_Å": 0.99, "next_O_Å": 1.82, "between_those_O_Å": 2.75, "nearest_O's_metals": "Ga at 2.14 Å (6 O)", "other_H_Å": 1.585, "Bader_charge_e": 0.63}], "from_the_chosen_site_Å": 2.87, "film's_change": {"furthest_move": "O by 0.25 Å"}, "atoms_within_3.5_Å_xyz": "O 0.00 0.00 0.00; H 0.01 -0.38 0.89; H -0.25 -0.72 -0.63; Ga 1.97 0.76 -0.34; O 1.50 1.70 1.31; O 2.56 -0.65 0.76; O -0.30 -1.58 -2.23; O -2.77 -0.09 -0.05; O -0.77 1.07 -2.47; O 1.94 -0.57 -1.94; Ga -0.14 2.53 1.34; O 0.41 -2.88 0.01; O -1.21 2.78 -0.21; Ga -2.41 0.58 -1.77; O 1.58 2.16 -1.55; O -1.34 1.55 2.38; Ga 1.49 -2.43 -1.44; O 0.95 -1.21 2.80; Ga 0.51 -0.16 -3.20; Ga 1.09 -2.65 1.68; Ga -0.08 2.87 -1.74; Ga -2.87 1.14 1.36; Zn 2.28 0.30 2.51", "its_own_atoms'_wavenumbers_cm⁻¹": [3636, 3245, 1588, 981, 699, 580, 326, 275, 200], "formation_energy_eV": {"r²SCAN": -0.46, "HSE06": -0.1, "DD-PBE0": -0.13, "HISS": -0.17, "HSE06, relaxed": -0.1}, "to_add_for_a_free_energy_eV": {"against": "0.01 bar of H₂O"}, "lowest_form_of_the_other_sort": {"it_is": "two hydroxyls", "its_anions": [{"atom": "O", "its_metals_(and_how_many_O_each_has)": "Ga at 1.86 Å (4 O), Ga at 1.91 Å (4 O)", "Bader_charge_e": -1.28}, {"atom": "O", "its_metals_(and_how_many_O_each_has)": "Ga at 1.85 Å (4 O), Zn at 1.92 Å (4 O)", "Bader_charge_e": -1.29}], "hydrogen": [{"nearest_O_Å": 0.971, "next_O_Å": 2.43, "between_those_O_Å": 3.11, "nearest_O's_metals": "Ga at 1.86 Å (4 O), Ga at 1.91 Å (4 O)", "other_H_Å": 7.284, "Bader_charge_e": 0.62}, {"nearest_O_Å": 1.013, "next_O_Å": 1.51, "between_those_O_Å": 2.52, "nearest_O's_metals": "Ga at 1.85 Å (4 O), Zn at 1.92 Å (4 O)", "other_H_Å": 7.284, "Bader_charge_e": 0.62}], "from_the_chosen_site_Å": 7.18, "film's_change": {"furthest_move": "Ga by 1.17 Å", "move_over_0.5_Å": "1 Ga, 7 O and 2 Zn", "bonds_broken": "4 Ga–O and 3 Zn–O", "bonds_made": "1 Ga–O and 2 Zn–O"}, "atoms_within_3.5_Å_xyz": "O -0.21 -0.36 1.26; O -0.78 1.40 -0.91; Ga -1.49 0.86 0.72; O 1.97 0.01 -0.57; Ga 0.83 0.92 -1.64; Ga 1.64 -0.98 1.02; O 0.28 -1.82 -2.16; H -2.08 -2.13 0.80; O -2.39 -1.87 -0.66; Ga -0.93 -1.28 2.73; O -1.37 2.32 1.87; O 1.82 -2.72 0.25; O -3.31 0.67 0.29; O 1.52 -1.29 2.87; O 0.52 0.63 -3.40", "its_own_atoms'_wavenumbers_cm⁻¹": [3653, 2765, 1250, 1076, 1028, 601, 599, 472, 432, 371, 296, 204], "formation_energy_eV": {"r²SCAN": -0.34, "HSE06": -0.01, "DD-PBE0": -0.1, "HISS": -0.29, "HSE06, relaxed": -0.01}, "to_add_for_a_free_energy_eV": {"against": "0.01 bar of H₂O"}}}], "two_hydroxyls_over_the_whole_molecule_eV": {"r²SCAN": 0.11, "HSE06": 0.09, "DD-PBE0": 0.04, "HISS": -0.12, "HSE06, relaxed": 0.09}, "note_on_the_runs": "A run of rough relaxations has up to four, with the time of all and the steps of the longest.", "run_times": ["rough r²SCAN relaxations of a search, in our DFT code, 52 runs (174 to 177 atoms): 65 to 3,802 s each on 4 vCPUs (AMD EPYC, Intel Xeon).", "relaxations with a learned potential, and not DFT (177 atoms): 7 s on one shared H100.", "r²SCAN relaxation and single point, in our DFT code, 4 runs (174 to 177 atoms): 141 to 349 s each on 8 vCPUs (AMD EPYC, Intel Xeon).", "single points in HSE06, DD-PBE0, HISS, with the search for lower states, in our DFT code, 3 runs (174 to 177 atoms): 38 to 50 s each on one H100.", "HSE06 relaxation and single point, in our DFT code, 3 runs (174 to 177 atoms): 28 to 32 s each on one H100.", "r²SCAN force constants by finite differences, in our DFT code, 3 runs (174 to 177 atoms): 252 to 1,043 s each on 8 vCPUs (AMD EPYC, Intel Xeon).", "the molecule H₂O in each method, with its modes, in our DFT code (3 atoms): 202 s on 8 vCPUs (AMD EPYC).", "single points in r²SCAN, HSE06, DD-PBE0, HISS, with the search for lower states, in our DFT code (174 atoms): 127 s on one H100.", "single points in HSE06, with the search for lower states, in our DFT code (174 atoms): 49 s on one H100."]}